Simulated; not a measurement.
{"formula": "Li4P2O7", "space_group": "P2_1/c", "property": "relaxed structure and formation energy", "method": {"name": "r²SCAN", "program": "dft", "known_error": "On oxides and halides in our tests, it missed measured formation enthalpies by 0.07 eV per atom and volumes by 1% on average. Its competing phases and elements may have used any of our builds. Put on one zero, their energies agreed within 0.13 meV per atom in nine of ten, but about one magnetic run in fifty ended in another state."}, "notes": ["A learned potential took the relaxation's first steps, and DFT finished it. No distortion of lower symmetry was looked for, except any that an order of spins or orbitals brings, so the crystal may be unstable against one.", "The hull is built from a list of measured and predicted phases of these elements, in the same method. Most of those were relaxed by a learned potential and then loosely by DFT, which in a few left the potential's cell as it was.", "A label such as Li1 counts that element's sites, in the structure's order.", "The formation energy is relative to bcc Li, black P (measured enthalpies usually start from red P or else from white P, which lies higher) and O₂ molecules.", "The gap in r²SCAN is typically 20 to 30% too narrow, by our tests."], "structure": {"cell": {"a": 5.172, "b": 13.865, "c": 9.413, "beta": 123.2}, "sites": [["Li", "4e", 0.1002, 0.1075, 0.4318], ["Li", "4e", 0.1447, 0.718, 0.9481], ["Li", "4e", 0.2573, 0.1745, 0.9532], ["Li", "4e", 0.2618, 0.5582, 0.4401], ["P", "4e", 0.4352, 0.0519, 0.2637], ["P", "4e", 0.4426, 0.6667, 0.7619], ["O", "4e", 0.1382, 0.0692, 0.255], ["O", "4e", 0.1444, 0.6886, 0.7488], ["O", "4e", 0.2796, 0.2214, 0.596], ["O", "4e", 0.2956, 0.6124, 0.1071], ["O", "4e", 0.3863, 0.0533, 0.088], ["O", "4e", 0.4083, 0.6705, 0.5904], ["O", "4e", 0.4495, 0.0574, 0.6642]], "relaxed_in": "r²SCAN", "before_relaxation": {"source": "a measured one from the Crystallography Open Database", "space_group": "P2_1/c", "cell": {"a": 5.19, "b": 13.902, "c": 9.451, "beta": 123.28}, "sites": [["Li", "4e", 0.0987, 0.1069, 0.4277], ["Li", "4e", 0.1443, 0.7169, 0.9463], ["Li", "4e", 0.2568, 0.175, 0.9538], ["Li", "4e", 0.2592, 0.5567, 0.4412], ["P", "4e", 0.4349, 0.0513, 0.2631], ["P", "4e", 0.4427, 0.6668, 0.7612], ["O", "4e", 0.1393, 0.0697, 0.2539], ["O", "4e", 0.1472, 0.6902, 0.7486], ["O", "4e", 0.2792, 0.2205, 0.5965], ["O", "4e", 0.2955, 0.6105, 0.1066], ["O", "4e", 0.3886, 0.0532, 0.0891], ["O", "4e", 0.4088, 0.6709, 0.5914], ["O", "4e", 0.4553, 0.0579, 0.6659]]}}, "values": {"formation_energy_eV_per_atom": -2.542, "energy_above_hull_meV_per_atom": 0, "cohesive_energy_eV_per_atom": 5.08, "band_gap_eV": 6.54, "gap_is_direct": false, "least_direct_gap_eV": 6.61, "density_g_per_cm3": 2.37, "volume_Å3_per_atom": 10.86, "magnetic_order": "none", "dimensions_of_bonding": 3, "is_polar": false, "nearest_neighbours_Å": {"P–O": 1.51, "Li–O": 1.86}, "neighbours": {"Li1, Li2 and Li3": "4 O at 1.86 to 2.05 Å [LiO₄, with angles of 72 to 132°]", "Li4": "4 O at 1.87 to 1.98 Å [LiO₄ tetrahedron, angles 96 to 122°]", "P1 and P2": "4 O at 1.51 to 1.63 Å", "O1, O2 and O4": "1 P at 1.51 Å and 2 Li at 1.86 to 1.93 Å", "O3, O5 and O6": "1 P at 1.52 to 1.53 Å and 3 Li at 1.93 to 2.04 Å", "O7": "2 P at 1.63 Å (136° apart) and 1 Li at 2.05 Å"}, "shortest_distances_of_other_pairs_Å": {"Li–Li": 2.61}, "lowest_mixture_of_other_formulas": [{"formula": "Li3PO4", "space_group": "Pmn2_1", "share_of_atoms": 0.615, "formation_energy_eV_per_atom": -2.588, "structure_is_from": "the Materials Project"}, {"formula": "LiPO3", "space_group": "P2/c", "share_of_atoms": 0.385, "formation_energy_eV_per_atom": -2.458}], "energy_above_that_mixture_meV_per_atom": -4}, "measured": ["Measured at an unlisted temperature: a = 5.190 Å, b = 13.902 Å, c = 9.451 Å and β = 123.28° (Kristallografiya 39, 815, 1994; COD 1536771). The relaxed volume is 0.9% smaller. In the measured cell, the relaxed fractional coordinates put every atom within 0.04 Å of its measured place.", "Measured: volume 10.96 Å³/atom (diffraction)."], "notes_on_the_results": {"notes": ["Through its 4 O, each Li shares edges with 1 to 2 Li and 0 to 1 P, and corners with 2 to 5 Li (Li–O–Li 101 to 114°) and 3 to 4 P. Through its 4 O, P1 shares corners with 8 Li and 1 P (P–O–P 136°). Through its 4 O, P2 shares an edge with 1 Li, and corners with 7 Li and 1 P (P–O–P 136°).", "Another structure of this formula, a measured one (COD 2005920) in space group P-1, is level with the crystal, and has nearly the same volume.", "The relaxed crystal is itself among the listed phases, one from the Materials Project, and the Materials Project or the COD lists a sample in its space group.", "No moments survive from a start with parallel spins.", "The band gap is indirect, from the zone-boundary point k = (0.5, 0, −0.5) to Γ. The least direct gap lies at Γ. Here k is in the reciprocal axes of the conventional cell."]}, "run_times": {"relaxation_and_ground_state": ["The learned potential PET-MAD, first guess at the structure, which DFT may not use (52 atoms): 14 s on 4 vCPUs (Intel Xeon).", "r²SCAN single point, 2 runs (52 atoms): 16 s (72 k-points) and 17 s (24 k-points, spin-polarised) on 16 vCPUs (AMD EPYC).", "r²SCAN relaxation (52 atoms, 24 k-points, 5 steps): 15 s on 16 vCPUs (AMD EPYC).", "r²SCAN single point with band energies, 3 runs (52 atoms, 24 k-points): from 9 s (bands at 10 k-points) to 24 s (bands at 55 k-points) on 16 vCPUs (AMD EPYC), summing to 47 s.", "Together these used 26 vCPU-minutes."]}}